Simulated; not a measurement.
{"formula": "KYbO2", "space_group": "P6_3/mmc", "property": "effective masses", "method": {"name": "r²SCAN without spin–orbit coupling or phonons, as the bare bands' conductivity masses, averaged over each edge's carriers at 300 K", "program": "The DFT code and BoltzTraP2 26.3.1"}, "notes": ["A carrier's mass is the harmonic mean over directions.", "The distance to the next band is the least at one k-point, among the states within 0.1 eV of the edge.", "A density-of-states mass is that of one band with both spins which would hold as many carriers.", "Spin–orbit coupling on its heavy atoms can change the masses markedly.", "The moments are held in their order, which a real crystal may have lost at 300 K. Another order, even of nearly the same energy, can halve or double a heavy mass.", "Values are capped at 50 mₑ. A heavier mass is only rough, and the interpolation's noise can make it far too light.", "The remaining notes are on the crystal's structure and ground state.", "r²SCAN binds trivalent Yb too weakly, by about 0.6 eV for each Yb atom beyond its usual error, and divalent YbCl₂ by 0.4, in our tests against measurement. It also puts Yb's filled 4f levels too high, which narrows the gap of a compound of divalent Yb or closes it.", "Beside the open 4f shell of trivalent Ce, Eu or Yb, the gap in r²SCAN usually opens at the 4f levels, and was 4 to 8 times too narrow in our tests on five oxides.", "With spin–orbit coupling a gap in r²SCAN is usually too narrow, so it needn't be nearer the real one than the gap without.", "r²SCAN can choose the wrong magnetic order, or give one to a crystal that really has none."], "caution": "Some of these results are doubtful; see the notes after them.", "structure": {"cell": {"a": 3.394, "c": 12.323}, "sites": [["K", "2c", "1/3", "2/3", 0.25], ["Yb", "2a", 0, 0, 0], ["O", "4f", "1/3", "2/3", 0.5918]], "relaxed_in": "r²SCAN", "starting_structure": "a guess, made by putting other elements into another crystal's structure, and relaxing or resizing it with learned potentials"}, "values": {"electron_mass_mₑ": 15, "electron_masses_by_direction_mₑ": {"in the ab plane": 11, "along c": 47}, "electron_density_of_states_mass_mₑ": 13, "effective_density_of_conduction_states_at_300_K_per_cm3": 1.2e+21, "conduction_bottom_at": "K", "distance_to_the_next_conduction_band_of_its_spin_eV": 0.0, "distance_to_the_conduction_bottom_of_the_other_spin_eV": 2.96, "hole_mass_mₑ": 2.8, "hole_masses_by_direction_mₑ": {"in the ab plane": 1.9, "along c": "over 50"}, "hole_density_of_states_mass_mₑ": 4.8, "effective_density_of_valence_states_at_300_K_per_cm3": 2.6e+20, "valence_top_at": "Γ", "distance_to_the_next_valence_band_of_its_spin_eV": 0.0, "distance_to_the_valence_top_of_the_other_spin_eV": 0.49}, "ground_state": {"method": "r²SCAN", "program": "dft", "energy_above_hull_meV_per_atom": 0, "magnetic_order": "ferromagnetic", "kind_of_order_is_decided_in_this_method": false}, "notes_on_the_results": {"notes": ["Holes, whose edge lies at Γ: 1.88 mₑ in the ab plane and 320 along c, with a harmonic mean of 2.81. Their density-of-states mass, that of one band with both spins which would hold as many carriers as all their valleys do, is 4.78 mₑ. Two bands of one spin meet at the edge, to within 5 meV. The other spin's edge lies about 0.49 eV lower.", "HSE06 puts the conduction bottom at M, so the electrons' masses may differ from these.", "The gap of these bands, 0.61 eV, is well under HSE06's, 4.73, so their edges may be other states than the real ones, or have other shapes.", "The remaining notes are on the crystal's structure and ground state.", "The magnetic order is undecided, since the lowest states are too close to rank with confidence."], "on_the_method": {"known_error": "We have no test on magnets or on bands as narrow as its electrons', whose masses depend strongly on the functional, and whose real carriers often hop as small polarons."}}, "run_times": {"this_property": ["r²SCAN single point with band energies, 3 runs (8 atoms, 363 k-points, spin-polarised): from 11 s (bands at 9 k-points) to 18 s (bands at 69 k-points) on 4 vCPUs (AMD EPYC), summing to 45 s.", "r²SCAN single point with band energies, 2 runs (8 atoms, 363 k-points, bands at 320 k-points, spin-polarised): 19 to 22 s each on 16 vCPUs (Intel Xeon).", "BoltzTraP2, band interpolation and Boltzmann transport (8 atoms, 10 bands, 95 irreducible k-points): 9 s on 4 vCPUs (AMD EPYC).", "Together these used 15 vCPU-minutes."]}}